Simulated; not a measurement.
{"formula": "SiH3F", "space_group": "P2_1/c", "property": "orbital make-up of the electronic states", "method": {"name": "r²SCAN+rVV10, with Löwdin's projections of the states", "program": "our DFT code", "known_error": "In our tests on 61 crystals, our DFT code and VASP agreed within 0.05 eV on a centre and 1 point on a share nine times in ten, but another choice of orbitals often changes a share by 10 to 60% of itself, and typically moves a centre by 0.1 eV, or by 0.3 for an early metal's d and 0.7 for a metal's p."}, "notes": ["Our DFT code projects the states on free atoms' orbitals, made orthogonal by Löwdin's method, and our own script averages over energy, so counts and shares are approximate.", "A shell's centre is the mean energy of the middle 80% of its filled states, over all its element's atoms, and its marks are the means around their 10% and 90% points. Its count includes its share of the bonds, so a formally empty shell has one too.", "What a shell has below the lowest energy that is counted, as in the 2s bands of N, O and F, is left out, so its count can be short.", "Energies are from the valence-band top, and states are counted down to −12 eV. A shell may have gaps between its marks, so its centre is a mean and needn't be a level. Weight in a distant band can pull a mark far out, and the centre too.", "The shares of the highest filled and the lowest empty state are means over any states that are degenerate with them. Those within 0.3 eV can differ, since a flatter band nearby can outweigh that state.", "The rest of the states lies in shells that aren't named, such as most elements' outer s, or in no orbital, as between the atoms.", "The remaining notes are on the crystal's structure and ground state.", "In a crystal of molecules, the gap in r²SCAN+rVV10 was typically 35 to 45% narrower than by G₀W₀ in our tests."], "values": {"filled_shells": {"Si 3p": {"electrons_per_atom": 1.9, "centre_eV": -1.76, "lower_mark_eV": -4.1, "upper_mark_eV": -0.3}, "H 1s": {"electrons_per_atom": 1.1, "centre_eV": -1.73, "lower_mark_eV": -5.9, "upper_mark_eV": -0.2}, "F 2p": {"electrons_per_atom": 5.6, "centre_eV": -3.53, "lower_mark_eV": -6.0, "upper_mark_eV": -1.5}}, "shares_within_0.3_eV_of_the_valence_band_top_percent": {"H 1s": 57, "Si 3p": 28, "F 2p": 12, "the rest": 2}, "shares_within_0.3_eV_of_the_conduction_band_bottom_percent": {"Si 3p": 73, "H 1s": 6, "F 2p": 2, "the rest": 20}, "shares_of_the_highest_filled_state_percent": {"H 1s": 57, "Si 3p": 30, "F 2p": 11, "the rest": 2}, "shares_of_the_lowest_empty_state_percent": {"Si 3p": 74, "H 1s": 5, "F 2p": 1, "the rest": 19}}, "structure": {"cell": {"a": 4.568, "b": 7.35, "c": 8.329, "beta": 117.64}, "sites": [["Si", "4e", 0.1023, 0.2307, 0.4088], ["H", "4e", 0.2242, 0.0797, 0.9434], ["H", "4e", 0.2435, 0.7198, 0.2343], ["H", "4e", 0.3268, 0.1087, 0.3775], ["F", "4e", 0.1026, 0.1629, 0.5943]], "relaxed_in": "r²SCAN+rVV10", "starting_structure": "a calculated one from the Materials Project"}, "ground_state": {"method": "r²SCAN+rVV10", "program": "our DFT code", "energy_above_hull_meV_per_atom": 32, "magnetic_order": "none"}, "run_times": {"this_property": ["Our DFT code, r²SCAN+rVV10 single point with density of states (20 atoms, 96 k-points, 768-point k-mesh for the density of states): 23 s on 16 vCPUs (AMD EPYC)."]}}